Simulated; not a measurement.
{"material": "La₀.₅Y₀.₅ScO₃/Ba₀.₅Pb₀.₅TiO₃ on SrZr₀.₂₅Ti₀.₇₅O₃(001)", "family": "junctions of perovskite oxides", "design": {"substrate": "SrZr0.25Ti0.75O3", "face": "001", "first": "La0.5Y0.5ScO3", "second": "Ba0.5Pb0.5TiO3"}, "junction": "La₀.₅Y₀.₅ScO₃/Ba₀.₅Pb₀.₅TiO₃ on SrZr₀.₂₅Ti₀.₇₅O₃(001)", "structure": "perovskite", "substrate": "SrZr₀.₂₅Ti₀.₇₅O₃", "face": "(001)", "method": {"program": "dft", "version": "0.2.0 for most permittivities and relaxations of superlattices", "settings": "PAW at 520 eV. Each layer is relaxed in r²SCAN as a strained bulk crystal. Its band edges are those of a dielectric-dependent hybrid, which is PBE0 with its share of exact exchange set once to the inverse of the layer's electronic permittivity in r²SCAN. r²SCAN adds the shifts from a finer k-mesh and from spin–orbit coupling. The potentials at the atoms of an r²SCAN superlattice line up the two layers, whose middles are held while the interfaces relax, and the barriers are the mean of its two interfaces'."}, "check_against_measurements": {"summary": "The barrier for holes was compared with five measured junctions (Schafranek et al., 2011; Treske et al., 2015; Baniecki et al., 2017; Kim et al., 2019; Hoffmann et al., 2026), which are too few for a verdict. Two of the five are photoemission values that their authors think 0.3 and 0.4 eV too small, and two more junctions were left out since laboratories disagree. Its mean error was 0.58 eV in a value, more than the measured values' mean size of 0.34 eV, and 0.43 eV in a change between two junctions, which beats predicting no change (0.73 eV) only through one of the five. Two barriers calculated as 1.1 eV were measured as 0.16 and 0.30 eV, and one calculated as −0.54 eV as 0.15 eV. HSE06, which hadn't been chosen beforehand, did better on the same five, with 0.37 eV in a value and 0.16 eV in a change. The barrier for electrons did worse than predicting no change, with a mean error of 1.2 eV on six junctions, whose values were derived from valence offsets and gaps, or from tunnelling fits that their authors call underestimates (Kim et al., 2017 and 2019; Cho et al., 2021). Alloys and the gaps are unchecked.", "properties": {"barrier for holes": {"bar": "missed, with too few cases, an error in a change of 0.43 eV, against a bar of 0.35 and 0.73 for predicting no change, and an error in a value of 0.58 eV, against a bar of 0.17", "least_change_taken_as_resolved": "0.75 eV"}}, "failed": {"barrier for electrons": "an error in a change of 0.83 eV, against a bar of 0.13 and 0.27 for predicting no change"}}, "warnings": "An alloy is one small ordered cell, the interfaces are undoped, and the atoms don't vibrate. Whether a layer could be grown, or would relax its strain, separate or take another structure, is untested. Each bulk layer keeps a centre of inversion, so a ferroelectric is calculated unpolarised. The superlattice's free planes can polarise. In five junctions with a titanate, barring their moves in the plane changed the r²SCAN line-up by up to 0.05 eV. Relaxed in the DFT code's r²SCAN, eleven alloys' lattice constants lay from 0.1% below to 0.8% above the interpolated ones, so an alloy's strains can be out by that much. Two B cations in equal amounts are in rock-salt order, whose gap may be far from a random alloy's. The layers share an AO plane at one interface and a BO₂ plane at the other, and the barriers are the mean of the two. Those planes leave no charge even where the cations' valences differ, so any electron gas is left out.", "definitions": "The barrier for electrons is the second layer's conduction edge less the first's, and that for holes is the first's valence edge less the second's. Of the four methods, the last is the result, and the only one that the check against measurements speaks of. The substrate only sets the lattice in the plane. Strain is positive under tension, against a lattice that in an alloy is interpolated linearly between calculated ones.", "barriers_from_the_first_layer_into_the_second_eV": {"r²SCAN": {"electrons": -2.426, "holes": -0.32}, "HSE06": {"electrons": -2.64, "holes": -0.608}, "dielectric-dependent hybrid": {"electrons": -2.863, "holes": -0.91}, "that hybrid with spin–orbit coupling": {"electrons": -2.891, "holes": -0.912}}, "calculated_alignment": "straddling (type I)", "layers": [{"material": "La₀.₅Y₀.₅ScO₃", "is_an_ordered_model_of_an_alloy": true, "strains_along_the_cell_vectors_in_the_plane_percent": [-1.01, -1.01], "principal_strains_in_the_plane_percent": [-1.01, -1.01], "strain_along_the_growth_percent": 1.19, "mean_bonds_A": {"Sc–O": 2.096}, "mean_B_O_B_angles_degrees": {"in the plane": 144.5, "across the plane": 143.4}, "electronic_permittivity_r2scan": 4.5, "share_of_exact_exchange": 0.222, "orbitals_of_the_edges_r2scan": {"valence": {"O 2p": 0.953, "La 5p": 0.012, "La 5d": 0.012, "Y 4d": 0.014}, "conduction": {"O 2p": 0.039, "Sc 3d": 0.686, "La 5d": 0.104, "La 4f": 0.15, "Y 4d": 0.02}}, "gap_eV": {"r²SCAN": 4.586, "HSE06": 5.887, "dielectric-dependent hybrid": 6.352, "that hybrid with spin–orbit coupling": 6.347}, "structure_before_relaxing_A": {"symbols": ["O", "O", "O", "O", "O", "O", "O", "O", "O", "O", "O", "O", "Sc", "Sc", "Sc", "Sc", "La", "Y", "La", "Y"], "cell": [[5.596, 0.0, 0.0], [0.0, 5.596, 0.0], [0.0, 0.0, 8.043762]], "positions": [[1.2591, 1.5389, -0.201083], [4.0571, 1.2591, 0.201083], [1.5389, 4.3369, -0.201083], [4.3369, 4.0571, 0.201083], [0.279816, 0.0, 2.010941], [2.518184, 2.798, 2.010941], [1.2591, 1.5389, 4.222964], [4.0571, 1.2591, 3.820798], [1.5389, 4.3369, 4.222964], [4.3369, 4.0571, 3.820798], [-0.279816, 0.0, 6.032822], [3.077816, 2.798, 6.032822], [0.0, 0.0, 0.0], [2.798, 2.798, 0.0], [0.0, 0.0, 4.021881], [2.798, 2.798, 4.021881], [2.798, 0.0, 2.010941], [0.0, 2.798, 2.010941], [2.798, 0.0, 6.032822], [0.0, 2.798, 6.032822]]}, "structure_after_relaxing_A": {"symbols": ["O", "O", "O", "O", "O", "O", "O", "O", "O", "O", "O", "O", "Sc", "Sc", "Sc", "Sc", "La", "Y", "La", "Y"], "cell": [[5.596, 0.0, 0.0], [0.0, 5.596, 0.0], [0.0, 0.0, 8.090227]], "positions": [[1.096922, 1.707792, 7.559083], [3.927926, 1.131417, 0.442626], [1.668074, 4.464583, 7.6476], [4.499078, 3.888208, 0.531143], [0.542342, 0.304975, 2.022557], [2.098333, 2.946028, 2.022557], [1.096922, 1.707792, 4.576257], [3.927926, 1.131417, 3.602487], [1.668074, 4.464583, 4.487739], [4.499078, 3.888208, 3.51397], [5.053658, -0.304975, 6.06767], [3.497667, 2.649972, 6.06767], [-0.0, -0.0, -0.0], [2.798, 2.798, -0.0], [-0.0, -0.0, 4.045113], [2.798, 2.798, 4.045113], [2.852849, -0.254257, 2.022557], [-0.09972, 2.51633, 2.022557], [2.743151, 0.254257, 6.06767], [0.09972, 3.07967, 6.06767]]}}, {"material": "Ba₀.₅Pb₀.₅TiO₃", "is_an_ordered_model_of_an_alloy": true, "strains_along_the_cell_vectors_in_the_plane_percent": [-0.18, -0.18], "principal_strains_in_the_plane_percent": [-0.18, -0.18], "strain_along_the_growth_percent": 0.15, "mean_bonds_A": {"Ti–O": 1.981}, "mean_B_O_B_angles_degrees": {"in the plane": 179.4, "across the plane": 180.0}, "electronic_permittivity_r2scan": 6.74, "share_of_exact_exchange": 0.148, "orbitals_of_the_edges_r2scan": {"valence": {"O 2p": 0.747, "Pb 6s": 0.252}, "conduction": {"Ti 3d": 0.998}}, "gap_eV": {"r²SCAN": 1.84, "HSE06": 2.639, "dielectric-dependent hybrid": 2.579, "that hybrid with spin–orbit coupling": 2.544}, "structure_before_relaxing_A": {"symbols": ["O", "O", "O", "O", "O", "O", "O", "O", "O", "O", "O", "O", "Ti", "Ti", "Ti", "Ti", "Ba", "Pb", "Ba", "Pb"], "cell": [[5.596, 0.0, 0.0], [0.0, 5.596, 0.0], [0.0, 0.0, 7.937498]], "positions": [[1.2591, 1.5389, -0.198414], [4.0571, 1.2591, 0.198414], [1.5389, 4.3369, -0.198414], [4.3369, 4.0571, 0.198414], [0.279832, 0.0, 1.984375], [2.518168, 2.798, 1.984375], [1.2591, 1.5389, 4.167164], [4.0571, 1.2591, 3.770335], [1.5389, 4.3369, 4.167164], [4.3369, 4.0571, 3.770335], [-0.279832, 0.0, 5.953124], [3.077832, 2.798, 5.953124], [0.0, 0.0, 0.0], [2.798, 2.798, 0.0], [0.0, 0.0, 3.968749], [2.798, 2.798, 3.968749], [2.798, 0.0, 1.984375], [0.0, 2.798, 1.984375], [2.798, 0.0, 5.953124], [0.0, 2.798, 5.953124]]}, "structure_after_relaxing_A": {"symbols": ["O", "O", "O", "O", "O", "O", "O", "O", "O", "O", "O", "O", "Ti", "Ti", "Ti", "Ti", "Ba", "Pb", "Ba", "Pb"], "cell": [[5.596, 0.0, 0.0], [0.0, 5.596, 0.0], [0.0, 0.0, 7.941172]], "positions": [[1.391616, 1.406568, 7.940896], [4.204734, 1.4067, 0.000228], [1.391266, 4.1893, 7.940944], [4.204384, 4.189432, 0.000276], [0.000267, -0.000211, 1.985293], [2.79737, 2.798024, 1.985293], [1.391616, 1.406568, 3.970862], [4.204734, 1.4067, 3.970358], [1.391266, 4.1893, 3.970814], [4.204384, 4.189432, 3.97031], [5.595733, 0.000211, 5.955879], [2.79863, 2.797976, 5.955879], [0.0, 0.0, 0.0], [2.798, 2.798, 0.0], [0.0, 0.0, 3.970586], [2.798, 2.798, 3.970586], [2.798081, -3.6e-05, 1.985293], [0.000339, 2.798297, 1.985293], [2.797919, 3.6e-05, 5.955879], [-0.000339, 2.797703, 5.955879]]}}], "superlattice": {"thicknesses_A": {"Ba₀.₅Pb₀.₅TiO₃": 21.8, "La₀.₅Y₀.₅ScO₃": 26.3}, "atoms_held": [1, 3, 6, 8, 11, 14, 17, 20, 23, 26, 29, 31, 34, 36, 39, 42, 45, 48, 51, 53, 56, 59, 63, 66, 70, 73, 76, 79, 82, 85, 89, 92, 95, 98, 102, 105, 108, 111, 115, 118], "structure_before_relaxing_A": {"symbols": ["O", "O", "O", "O", "O", "O", "O", "O", "O", "O", "O", "O", "O", "O", "O", "O", "O", "O", "O", "O", "O", "O", "O", "O", "O", "O", "O", "O", "O", "O", "O", "O", "O", "Ti", "Ti", "Ti", "Ti", "Ti", "Ti", "Ti", "Ti", "Ti", "Ti", "Ti", "Ba", "Ba", "Ba", "Pb", "Pb", "Pb", "Ba", "Ba", "Pb", "Pb", "Pb", "O", "O", "O", "O", "O", "O", "O", "O", "O", "O", "O", "O", "O", "O", "O", "O", "O", "O", "O", "O", "O", "O", "O", "O", "O", "O", "O", "O", "O", "O", "O", "O", "O", "O", "O", "O", "O", "O", "O", "Sc", "Sc", "Sc", "Sc", "Sc", "Sc", "Sc", "Sc", "Sc", "Sc", "Sc", "Sc", "Sc", "La", "La", "La", "Y", "Y", "Y", "La", "La", "La", "La", "Y", "Y", "Y"], "cell": [[5.596, 0.0, 0.0], [0.0, 5.596, 0.0], [0.0, 0.0, 48.131461]], "positions": [[1.391616, 1.406568, 48.131185], [1.391616, 1.406568, 7.940896], [1.391616, 1.406568, 15.882068], [4.204734, 1.4067, 7.9414], [4.204734, 1.4067, 15.882572], [1.391266, 4.1893, 48.131233], [1.391266, 4.1893, 7.940944], [1.391266, 4.1893, 15.882116], [4.204384, 4.189432, 7.941448], [4.204384, 4.189432, 15.88262], [0.000267, 5.595789, 1.985293], [0.000267, 5.595789, 9.926465], [0.000267, 5.595789, 17.867637], [2.79737, 2.798024, 1.985293], [2.79737, 2.798024, 9.926465], [2.79737, 2.798024, 17.867637], [1.391616, 1.406568, 3.970862], [1.391616, 1.406568, 11.912034], [1.391616, 1.406568, 19.853206], [4.204734, 1.4067, 3.970358], [4.204734, 1.4067, 11.91153], [4.204734, 1.4067, 19.852702], [1.391266, 4.1893, 3.970814], [1.391266, 4.1893, 11.911986], [1.391266, 4.1893, 19.853158], [4.204384, 4.189432, 3.97031], [4.204384, 4.189432, 11.911482], [4.204384, 4.189432, 19.852654], [5.595733, 0.000211, 5.955879], [5.595733, 0.000211, 13.897051], [2.79863, 2.797976, 5.955879], [2.79863, 2.797976, 13.897051], [2.79863, 2.797976, 21.838223], [0.0, 0.0, -0.0], [0.0, 0.0, 7.941172], [0.0, 0.0, 15.882344], [2.798, 2.798, 7.941172], [2.798, 2.798, 15.882344], [0.0, 0.0, 3.970586], [0.0, 0.0, 11.911758], [0.0, 0.0, 19.85293], [2.798, 2.798, 3.970586], [2.798, 2.798, 11.911758], [2.798, 2.798, 19.85293], [2.798081, 5.595964, 1.985293], [2.798081, 5.595964, 9.926465], [2.798081, 5.595964, 17.867637], [0.000339, 2.798297, 1.985293], [0.000339, 2.798297, 9.926465], [0.000339, 2.798297, 17.867637], [2.797919, 3.6e-05, 5.955879], [2.797919, 3.6e-05, 13.897051], [5.595661, 2.797703, 5.955879], [5.595661, 2.797703, 13.897051], [5.595661, 2.797703, 21.838223], [1.096922, 1.707792, 23.329636], [1.096922, 1.707792, 31.419863], [1.096922, 1.707792, 39.51009], [3.927926, 1.131417, 24.303406], [3.927926, 1.131417, 32.393633], [3.927926, 1.131417, 40.48386], [3.927926, 1.131417, 0.442626], [1.668074, 4.464583, 23.418153], [1.668074, 4.464583, 31.50838], [1.668074, 4.464583, 39.598607], [4.499078, 3.888208, 24.391923], [4.499078, 3.888208, 32.48215], [4.499078, 3.888208, 40.572377], [4.499078, 3.888208, 0.531143], [0.542342, 0.304975, 25.883337], [0.542342, 0.304975, 33.973564], [0.542342, 0.304975, 42.063791], [2.098333, 2.946028, 25.883337], [2.098333, 2.946028, 33.973564], [2.098333, 2.946028, 42.063791], [1.096922, 1.707792, 28.437037], [1.096922, 1.707792, 36.527264], [1.096922, 1.707792, 44.617491], [3.927926, 1.131417, 27.463267], [3.927926, 1.131417, 35.553494], [3.927926, 1.131417, 43.643721], [1.668074, 4.464583, 28.348519], [1.668074, 4.464583, 36.438746], [1.668074, 4.464583, 44.528973], [4.499078, 3.888208, 27.37475], [4.499078, 3.888208, 35.464977], [4.499078, 3.888208, 43.555204], [5.053658, 5.291025, 21.838223], [5.053658, 5.291025, 29.92845], [5.053658, 5.291025, 38.018677], [5.053658, 5.291025, 46.108904], [3.497667, 2.649972, 29.92845], [3.497667, 2.649972, 38.018677], [3.497667, 2.649972, 46.108904], [0.0, 0.0, 23.86078], [0.0, 0.0, 31.951007], [0.0, 0.0, 40.041234], [2.798, 2.798, 23.86078], [2.798, 2.798, 31.951007], [2.798, 2.798, 40.041234], [2.798, 2.798, 0.0], [0.0, 0.0, 27.905893], [0.0, 0.0, 35.99612], [0.0, 0.0, 44.086347], [2.798, 2.798, 27.905893], [2.798, 2.798, 35.99612], [2.798, 2.798, 44.086347], [2.852849, 5.341743, 25.883337], [2.852849, 5.341743, 33.973564], [2.852849, 5.341743, 42.063791], [5.49628, 2.51633, 25.883337], [5.49628, 2.51633, 33.973564], [5.49628, 2.51633, 42.063791], [2.743151, 0.254257, 21.838223], [2.743151, 0.254257, 29.92845], [2.743151, 0.254257, 38.018677], [2.743151, 0.254257, 46.108904], [0.09972, 3.07967, 29.92845], [0.09972, 3.07967, 38.018677], [0.09972, 3.07967, 46.108904]]}, "structure_after_relaxing_A": {"symbols": ["O", "O", "O", "O", "O", "O", "O", "O", "O", "O", "O", "O", "O", "O", "O", "O", "O", "O", "O", "O", "O", "O", "O", "O", "O", "O", "O", "O", "O", "O", "O", "O", "O", "Ti", "Ti", "Ti", "Ti", "Ti", "Ti", "Ti", "Ti", "Ti", "Ti", "Ti", "Ba", "Ba", "Ba", "Pb", "Pb", "Pb", "Ba", "Ba", "Pb", "Pb", "Pb", "O", "O", "O", "O", "O", "O", "O", "O", "O", "O", "O", "O", "O", "O", "O", "O", "O", "O", "O", "O", "O", "O", "O", "O", "O", "O", "O", "O", "O", "O", "O", "O", "O", "O", "O", "O", "O", "O", "O", "Sc", "Sc", "Sc", "Sc", "Sc", "Sc", "Sc", "Sc", "Sc", "Sc", "Sc", "Sc", "Sc", "La", "La", "La", "Y", "Y", "Y", "La", "La", "La", "La", "Y", "Y", "Y"], "cell": [[5.596, 0.0, 0.0], [0.0, 5.596, 0.0], [0.0, 0.0, 48.131461]], "positions": [[1.15213, 1.538788, 47.654338], [1.391616, 1.406568, 7.940896], [1.384621, 1.356851, 15.861722], [4.204734, 1.4067, 7.9414], [4.201234, 1.36271, 15.908484], [1.538946, 4.395773, 47.692616], [1.391266, 4.1893, 7.940944], [1.374985, 4.134167, 15.854532], [4.204384, 4.189432, 7.941448], [4.187351, 4.139661, 15.91665], [0.1041, 5.561378, 1.933851], [0.000267, 5.595789, 9.926465], [0.060389, 5.485576, 17.86639], [2.821327, 2.776638, 2.04134], [2.79737, 2.798024, 9.926465], [2.685206, 2.803054, 17.868535], [1.448372, 1.358991, 4.009928], [1.391616, 1.406568, 11.912034], [1.40767, 1.340763, 20.032092], [4.253995, 1.357369, 3.954826], [4.204734, 1.4067, 11.91153], [4.184771, 1.354741, 19.754599], [1.441772, 4.163906, 4.006185], [1.391266, 4.1893, 11.911986], [1.470282, 4.22357, 20.039487], [4.277808, 4.167565, 3.916926], [4.204384, 4.189432, 11.911482], [4.186376, 4.182074, 19.762237], [5.582835, -0.045031, 5.957166], [5.595733, 0.000211, 13.897051], [2.901425, 2.799012, 5.968525], [2.79863, 2.797976, 13.897051], [3.048784, 2.69169, 21.779794], [-0.070401, 0.041615, -0.073669], [0.0, 0.0, 7.941172], [-0.000733, 0.115517, 15.883058], [2.798, 2.798, 7.941172], [2.780243, 2.87785, 15.897908], [-0.052792, 0.042738, 3.967142], [0.0, 0.0, 11.911758], [-0.040887, 0.12602, 19.891761], [2.667703, 2.796022, 3.957751], [2.798, 2.798, 11.911758], [2.830692, 2.920811, 19.88531], [2.769408, 5.57898, 1.99249], [2.798081, 5.595964, 9.926465], [2.782776, 5.654841, 17.86874], [-0.180712, 2.913478, 2.05418], [0.000339, 2.798297, 9.926465], [0.003427, 3.016648, 17.82147], [2.779166, 0.001579, 5.966631], [2.797919, 3.6e-05, 13.897051], [5.462061, 2.861919, 5.985826], [5.595661, 2.797703, 13.897051], [5.635848, 2.867535, 21.89551], [1.116218, 1.675015, 23.600479], [1.096922, 1.707792, 31.419863], [1.098097, 1.706397, 39.496436], [3.935347, 1.091812, 24.178082], [3.927926, 1.131417, 32.393633], [3.928769, 1.146796, 40.486306], [4.025301, 1.101576, 0.003575], [1.81974, 4.566499, 23.54405], [1.668074, 4.464583, 31.50838], [1.659446, 4.46795, 39.596356], [4.53274, 3.852164, 24.381463], [4.499078, 3.888208, 32.48215], [4.485586, 3.902341, 40.573058], [4.516321, 3.963176, 0.087202], [0.528067, 0.261391, 25.913051], [0.542342, 0.304975, 33.973564], [0.530229, 0.327181, 42.055355], [2.138294, 2.94728, 25.914286], [2.098333, 2.946028, 33.973564], [2.07547, 2.942726, 42.04338], [1.113706, 1.699299, 28.431659], [1.096922, 1.707792, 36.527264], [1.05247, 1.740277, 44.642057], [3.943102, 1.12777, 27.455964], [3.927926, 1.131417, 35.553494], [3.898416, 1.130829, 43.656912], [1.675521, 4.451504, 28.370145], [1.668074, 4.464583, 36.438746], [1.689888, 4.518565, 44.439962], [4.522501, 3.875274, 27.37504], [4.499078, 3.888208, 35.464977], [4.481784, 3.90146, 43.559724], [5.270614, 5.55524, 21.786807], [5.053286, 5.286604, 29.93496], [5.053658, 5.291025, 38.018677], [5.143929, 5.337642, 46.098901], [3.511647, 2.64509, 29.935167], [3.497667, 2.649972, 38.018677], [3.400691, 2.711639, 46.045555], [0.052564, -0.05408, 23.905266], [0.0, 0.0, 31.951007], [-0.005905, 0.01019, 40.034687], [2.775669, 2.777561, 23.915826], [2.798, 2.798, 31.951007], [2.78937, 2.801551, 40.033019], [2.815586, 2.832916, -0.080067], [0.006308, -0.013623, 27.921595], [0.0, 0.0, 35.99612], [0.001122, 0.014065, 44.055998], [2.829917, 2.80067, 27.921677], [2.798, 2.798, 35.99612], [2.746685, 2.800378, 44.056912], [2.87343, 5.351072, 25.863883], [2.852849, 5.341743, 33.973564], [2.842321, 5.34413, 42.058272], [5.552009, 2.488276, 25.884137], [5.49628, 2.51633, 33.973564], [5.469954, 2.53281, 42.062771], [2.796821, 0.1616, 21.824349], [2.746368, 0.253679, 29.932936], [2.743151, 0.254257, 38.018677], [2.741717, 0.220754, 46.073031], [0.115311, 3.077013, 29.922757], [0.09972, 3.07967, 38.018677], [0.015961, 3.073009, 46.180744]]}}, "run_times": ["r²SCAN relaxation of a strained layer in the DFT code, 4 runs (20 atoms): 37 to 70 s each on 16 vCPUs (AMD EPYC, Intel Xeon).", "r²SCAN bands and permittivity of a strained layer in the DFT code, 2 runs (20 atoms): 111 to 176 s each on 16 vCPUs (Intel Xeon).", "r²SCAN, HSE06, dielectric-dependent hybrid and spin–orbit levels of a strained layer in the DFT code, 2 runs (20 atoms): 118 to 273 s each on 16 vCPUs (AMD EPYC, Intel Xeon).", "r²SCAN relaxation of the superlattice (120 atoms): 497 s on 16 vCPUs (Intel Xeon)."]}